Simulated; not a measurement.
{"formula": "Ag2MgGeS4", "space_group": "I-4", "property": "point defect", "of": {"defect": "Sr on Ag's site", "site": ["Ag", "2c", 0, 0.5, 0.25]}, "method": {"name": "r²SCAN supercell at one k-point, searched from several starting structures in PBEsol, corrected for its size, and set against HSE06's band edges", "program": "VASP 6.6.1, with our DFT code for the band edges and the permittivity, and pydefect 0.10.1 for the correction", "known_error": "Twenty donors' levels were 0.15 eV from measured ones on average, but the seven deeper than 0.1 eV were 0.4 off and the worst 1.4; formation energies were 0.5 eV off for Schottky and Frenkel pairs, nearly all in halides, and a like calculation of neutral oxygen vacancies was 0.8 eV off."}, "notes": ["Only the nearest neighbours are listed, so longer bonds may be left out.", "The remaining notes are on the crystal's structure and ground state.", "r²SCAN puts Cu's and Ag's filled d levels too high, so such a compound's gap is typically 0.6 to 1.1 eV too narrow, and can close."], "caution": "Some of these results are doubtful; see the notes after them.", "values": {"stable_charges": null, "transition_levels": null, "formation_energy_with_fermi_level_at_valence_band_top_eV": null, "formation_energy_with_fermi_level_in_mid_gap_eV": null}, "structure": {"cell": {"a": 5.754, "c": 10.812}, "sites": [["Ag", "2a", 0, 0, 0], ["Ag", "2c", 0, 0.5, 0.25], ["Mg", "2b", 0, 0, 0.5], ["Ge", "2d", 0, 0.5, 0.75], ["S", "8g", 0.217, 0.2689, 0.6314]], "relaxed_in": "r²SCAN", "starting_structure": "a calculated one, made by putting other elements into a structure from the Materials Project or the Crystallography Open Database and relaxing it with the learned potential PET-OMat"}, "ground_state": {"method": "r²SCAN", "program": "our DFT code", "energy_above_hull_meV_per_atom": 3, "magnetic_order": "none"}, "notes_on_the_results": {"notes": ["Charges from +1 to −1 were calculated, in a supercell of 48 atoms whose images lie 10.6 Å apart. There, at one mean-value k-point, away from Γ, VASP relaxed 13 defect structures with PBEsol, and then, with r²SCAN, the best at each charge that the defect held. A relaxation stops, often at its first step in the second functional, once it is predicted to gain under 4 meV more in the first or 8 meV in the second, and that gain is counted. One that runs out of steps may have up to 50 meV left. The size correction (after Kumagai and Oba) uses a static permittivity of 7.9 to 8.3 by axis. Of two sites it is on the one that is lowest at a charge of +1, by 0.40 eV in PBEsol. Its other charges were started only there, and on another site its levels may differ.", "The band edges are HSE06's, by our DFT code, 2.4 eV apart. Aligned by the mean electrostatic potential, HSE06's valence-band top lies 0.50 eV below r²SCAN's, and its conduction-band bottom 0.19 eV above r²SCAN's, whose gap is 1.73 eV with the supercell's settings. Unless it is said below, a deep level stays put while those edges move, so its depth changes by that edge's shift.", "The defect's levels aren't settled, since at a charge of −1 the whole cell rearranged. Started from the same rearrangement, the perfect supercell gains nothing that matters in PBEsol, so the rearrangement is the defect's own, and reaches too far for this cell.", "The study goes on without counting those runs of the defect, so none of the numbers below is settled. As the Fermi level rises through the gap, the defect's charge goes from +1 to 0. (+1/0) lies 2.32 eV above the valence-band top and 0.11 eV below the conduction-band bottom: its electron traps itself on and around one Ge (one with 4 S neighbours). That comes from the closed shell's own orbital, counted from the band edge, which avoids the self-interaction that spreads such a carrier. This level moves with that edge, so HSE06's shift is no part of its depth. In our tests an electron that spreads this far over its neighbours came out up to 1 eV deeper than in HSE06, where that charge often wasn't stable.", "At a charge of +1, it has 4 S at 2.82 to 2.86 Å, where Ag had 4 S at 2.59 Å. At a charge of 0 the defect has the trapped electron. 28% of its orbital is on one Ge, with 50% in all on four S nearby. The Ge's 4 bonds to S, of 2.23 Å, lengthen by between 0.12 and 0.16 Å.", "Formation energy, not settled: 1.24 eV with the Fermi level in mid-gap (0.03 eV at the valence-band top and 2.35 eV at the conduction-band bottom), under the conditions of growth that favour the defect most, with chemical potentials, counted from the elements at 0 K, of −4.76 eV for Sr and 0.00 eV for Ag, in equilibrium with elemental Ag, solid Ag₁₀Ge₃S₁₁ (structure by analogy), solid Ag₈GeS₆ from the Materials Project and solid SrAg₂GeS₄ from OQMD. These energies put the crystal 3 meV per atom above its competing phases of other formulas, which is within the functional's error, so it is taken as level with them, which narrows the chemical potentials' range or fixes them.", "At a charge of −1 at least one starting structure didn't settle, or rearranged the whole cell, and is left out.", "These further numbers aren't settled. Another state at a charge of −1 isn't counted, since the whole cell rearranged. If it is counted, then by r²SCAN's own states, at +1 and −1, without the trapped one, (+1/−1) lies 0.30 eV below the conduction-band bottom. The distortion that traps the electron costs 0.57 eV, so that its light would peak at 1.74 eV."]}, "run_times": {"this_property": ["Our DFT code, r²SCAN single point (8 atoms, 4×4×4 k-mesh): 7 s on 4 vCPUs (AMD EPYC).", "Our DFT code, HSE06 single point with band energies (8 atoms, 4×4×4 k-mesh, bands at 1 k-point): 36 s on 16 vCPUs (AMD EPYC).", "Our DFT code, r²SCAN single point with band energies (8 atoms, 5×5×5 k-mesh, bands at 4 k-points): 7 s on 4 vCPUs (AMD EPYC).", "Our DFT code, r²SCAN DFPT Γ-point phonons, permittivity and Born charges with their ground state (8 atoms, 75 k-points, further k-points of its own for the field's response): 33 s on 16 vCPUs (AMD EPYC).", "pydefect, finite-size charge corrections, 17 runs: 1 to 3 s each on 4 vCPUs (Intel Xeon), summing to 34 s.", "Its runs, timed or not, include those on the perfect crystal, and any on an element, but not those behind its hull of competing phases."]}}